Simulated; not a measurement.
{"property": "binding energies and charge levels of a defect pair", "host": "monoclinic HfO₂", "formula": "HfO2", "space_group": "P2_1/c", "defect": "Lu on a site of Hf next to an interstitial F", "symbol": "Lu_Hf–F_i", "method": "The defects' values and the gaps are calculated by DFT, and not measured. The main ones are the hybrid HSE06's, with PBE0's and r²SCAN's beside them where those were obtained. The program is the DFT code, a plane-wave PAW code, at 420 eV, with one mean-value k-point in each supercell. In every functional the cell is held at r²SCAN's lattice, and the host's sites and the distances between them are r²SCAN's. At each charge r²SCAN relaxed many starts in the small cell (sites, bonds made or broken, spins and random moves), and the best of those in the main cell. HSE06 then relaxed the best few at the charges that might be stable, with further starts where a carrier might settle on one atom. PBE0, whose gap is wider, relaxed HSE06's lowest states again. Charged cells have Kumagai and Oba's correction (Phys. Rev. B 89, 195205), by our own code, with the static permittivity. Band edges are the perfect crystal's in the same functional, a hybrid's from a coarse mesh plus r²SCAN's change to a fine one, and they aren't shifted to the measured gap. As a check of the size, r²SCAN's lowest structures were relaxed again in the large cell. There is no spin–orbit coupling, dispersion term or vibrational energy. Each run's spin is collinear and fixed. Open shells with no net spin were tried only on dangling bonds in a covalent crystal, or where some moments had turned over by themselves. Holes on separate anions were mostly tried only with parallel spins, so their net spin is undecided.", "known_error": "Against 60 measured levels of pairs, most of them in Si and none a deep one in an oxide, this method's HSE06 missed by 0.09 eV on average and by at most 0.42, so close levels or spins may be in the wrong order, and 14 of the 60 came out metastable or at or beyond a band's edge. Against 18 measured binding energies HSE06 missed by 0.21 eV on average and by at most 0.74, nearly always binding too strongly. Other functionals' values weren't checked against measurements. Levels in wide-gap oxides and nitrides are probably less sure, since they move with the share of exact exchange. The large cell moved about 95% of r²SCAN's levels and bindings by 0.09 eV or less, though it tends to move a layered host's further. Searching 61 defects again, with three times the random moves, found a lower state in HSE06 for 5 of them, by 0.2 to 0.5 eV, and at 7 of 183 stable charges.", "definitions": "The two parts are nearest neighbours of their kinds of site, and an interstitial lies beside its partner or on an atom beside it. A binding energy is the separate parts' energy less the pair's, so it's positive where they attract. At a fixed charge the parts share it in the cheapest way that their counted states allow, which may leave a hole (h⁺) or an electron (e⁻) to the crystal. At a given Fermi level each has its own stable charge, and electrons come and go at that level. A neutral defect is the lowest of its neutral state and its charged ones with their carriers given to the crystal, at the band's edge or self-trapped. Each charge has the lowest sites, shape and spin that were found for it, so a level may join states on unlike sites. Levels are thermodynamic. Stable charges, structures and unlabelled values are HSE06's. A level at or just beyond an edge is of a localised state, and may lie inside the real gap, above all where HSE06's is too narrow. Another functional's values are for the same charges, from its own valence band, and may lie outside its own gap. They're left out where no such state was obtained in it, or its lowest isn't counted. A state isn't counted if a carrier has over 30% of its weight spread on the far half of the atoms, so shallow, hydrogen-like levels are missing, and such a donor or acceptor shows as charged across the gap. Nor is one in which the host breaks down at an extreme charge, by joining its anions with more holes than the parts bring or by further atoms leaving their sites, though most that have a milder charge's shape do count, as do most pairs with v_O at +2. Such states weren't searched in full. A state's energy is its cell's less the perfect cell's, with its electrons exchanged at the valence band's top and no reservoir for its atoms. Its nearest atoms are in Å from its middle. An atom's moment is the spin in its share of the cell, which can be a neighbour's dangling bond's. A small v is a vacancy.", "notes_with_values_in_HSE06_unless_they_name_another_method": ["Some of these results are doubtful; see the notes after them."], "band_gap_eV": {"HSE06": 5.69, "PBE0": 6.45, "r2SCAN": 4.59}, "binding_energies": {"at_fixed_charge": [{"reaction": "Lu_Hf(0) + F_i(+1) → Lu_Hf–F_i(+1)", "doubt": "Undecided, since in HSE06 it would move by -0.3 eV with the rearranged states that aren't counted.", "binding_eV": {"HSE06": 0.86}}, {"reaction": "Lu_Hf(-1) + F_i(+1) → Lu_Hf–F_i(0)", "doubt": "Undecided, since in HSE06 it would move by -0.3 eV with the rearranged states that aren't counted.", "binding_eV": {"HSE06": 0.8, "PBE0": 0.79}}, {"reaction": "Lu_Hf(-1) + F_i(0) → Lu_Hf–F_i(-1)", "binding_eV": {"HSE06": 0.47, "PBE0": 0.47, "r2SCAN": 0.46, "r2SCAN_in_the_large_cell": 0.45}}, {"reaction": "Lu_Hf(-1) + F_i(-1) → Lu_Hf–F_i(-2)", "binding_eV": {"HSE06": 0.12, "PBE0": 0.12, "r2SCAN": 0.12, "r2SCAN_in_the_large_cell": 0.12}}], "by_fermi_level_in_HSE06": [{"fermi_level": "the host's own trapped hole's", "reaction": "Lu_Hf(+1) + F_i(+1) + e⁻ → Lu_Hf–F_i(+1)", "doubt": "Undecided, since in HSE06 it would move by -1.2 eV with the rearranged states that aren't counted.", "binding_eV": {"HSE06": 0.73}}, {"fermi_level": "mid-gap", "reaction": "Lu_Hf(-1) + F_i(-1) → Lu_Hf–F_i(-2)", "binding_eV": {"HSE06": 0.12}}, {"fermi_level": "the conduction band's bottom", "reaction": "Lu_Hf(-1) + F_i(-1) → Lu_Hf–F_i(-2)", "binding_eV": {"HSE06": 0.12}}], "between_neutral_defects_in_HSE06": {"binding_eV": {"HSE06": 0.84}, "with_their_carriers_in_the_crystal": []}}, "stable_charges_in_HSE06": [1, 0, -1, -2], "charge_transition_levels": [{"transition": "(+1/0)", "above_valence_band_eV": {"HSE06": 0.54}, "below_conduction_band_in_HSE06_eV": 5.15}, {"transition": "(0/-1)", "above_valence_band_eV": {"HSE06": 0.85, "PBE0": 1.22}, "below_conduction_band_in_HSE06_eV": 4.84}, {"transition": "(-1/-2)", "above_valence_band_eV": {"HSE06": 1.62, "PBE0": 2.01, "r2SCAN": 0.94, "r2SCAN_in_the_large_cell": 0.95}, "below_conduction_band_in_HSE06_eV": 4.06}], "parts_alone": {"Lu_Hf": {"stable_charges_in_HSE06": [1, 0, -1], "charge_transition_levels": [{"transition": "(+1/0)", "above_valence_band_eV": {"HSE06": 0.24, "PBE0": 0.62}, "below_conduction_band_in_HSE06_eV": 5.45}, {"transition": "(0/-1)", "above_valence_band_eV": {"HSE06": 0.49, "PBE0": 0.87}, "below_conduction_band_in_HSE06_eV": 5.2}]}, "F_i": {"stable_charges_in_HSE06": [1, 0, -1], "charge_transition_levels": [{"transition": "(+1/0)", "above_valence_band_eV": {"HSE06": 0.52, "PBE0": 0.9, "r2SCAN": -0.06, "r2SCAN_in_the_large_cell": -0.06}, "below_conduction_band_in_HSE06_eV": 5.17}, {"transition": "(0/-1)", "above_valence_band_eV": {"HSE06": 1.28, "PBE0": 1.66, "r2SCAN": 0.61, "r2SCAN_in_the_large_cell": 0.62}, "below_conduction_band_in_HSE06_eV": 4.41}]}}, "states": [{"method": "HSE06", "charge": 1, "stable_for_fermi_levels_eV": [0.0, 0.54], "net_spin_μB": 1, "structure": "One O lies between the sites, with 1 O at 1.42 Å, 2 Hf at 2.12 to 2.26 Å and 1 Lu at 2.92 Å. One F lies 0.84 Å from a 4-fold site of O, with 2 Hf at 2.07 to 2.18 Å, 5 O at 2.16 to 2.58 Å and 1 Lu at 2.23 Å. One Lu lies on a 7-fold site of Hf, with 7 O at 2.09 to 2.92 Å and 1 F at 2.23 Å. Its largest moments, in μB, are 0.82 on O.", "energy_eV": {"HSE06": 186.425}, "of_which_Kumagai_Oba_correction_eV": 0.113, "nearest_atoms": ["O 1.50 -0.32 0.21", "F -0.55 -0.26 0.91", "Lu -0.95 0.58 -1.12", "O 2.80 -0.77 -0.13", "Hf -1.57 -1.86 1.72", "O -2.81 1.50 -1.31", "Hf 1.21 -2.22 -0.68", "Hf 0.92 0.90 2.03", "O 0.20 2.05 -2.28", "O -1.75 -0.20 -3.03", "O -0.21 2.06 0.40", "O 0.60 -0.76 -2.10", "O -2.19 -1.25 -0.40", "O -0.29 -0.73 3.26", "O 2.56 -0.28 2.44", "O -2.69 -0.31 2.35", "O 2.52 1.63 -1.39", "O 2.02 -2.81 1.24", "O -0.35 -3.12 0.38", "O 2.08 2.37 1.30"], "next_state_found": {"method": "HSE06", "higher_by_eV": {"HSE06": 0.41}, "net_spin_μB": 3, "structure": "One Lu lies on a 7-fold site of Hf, with 7 O at 2.18 to 2.37 Å and 1 F at 2.31 Å. One F lies between the sites, with 6 O at 2.13 to 2.62 Å, 2 Hf at 2.24 to 2.52 Å and 1 Lu at 2.31 Å. Those two atoms are 2.31 Å apart. Its largest moments, in μB, are 0.80 on O, 0.79 on O, 0.77 on O and 0.18 on F."}}, {"method": "HSE06", "charge": 0, "stable_for_fermi_levels_eV": [0.54, 0.85], "net_spin_μB": 0, "structure": "One O lies between the sites, with 1 O at 1.42 Å, 2 Hf at 2.11 to 2.30 Å and 1 Lu at 2.98 Å. One F lies 0.77 Å from a 4-fold site of O, with 2 Hf at 2.05 to 2.12 Å, 5 O at 2.13 to 2.66 Å and 1 Lu at 2.22 Å. One Lu lies on a 7-fold site of Hf, with 7 O at 2.09 to 2.98 Å and 1 F at 2.22 Å.", "energy_eV": {"HSE06": 186.964}, "of_which_Kumagai_Oba_correction_eV": 0, "nearest_atoms": ["O 1.52 -0.30 0.17", "F -0.47 -0.24 0.91", "Lu -1.05 0.54 -1.09", "O 2.82 -0.77 -0.17", "Hf -1.62 -1.78 1.63", "O -2.82 1.61 -1.39", "Hf 1.18 -2.20 -0.70", "Hf 0.91 0.93 2.02", "O -2.20 -1.18 -0.33", "O -1.79 -0.18 -3.05", "O -0.24 2.07 0.38", "O 0.17 2.06 -2.29", "O 0.58 -0.73 -2.12", "O -0.30 -0.68 3.25", "O 2.55 -0.25 2.41", "O -2.70 -0.26 2.37", "O 2.50 1.66 -1.41", "O 2.01 -2.78 1.21", "O 2.06 2.40 1.27", "O -0.34 -3.15 0.36"], "next_state_found": {"method": "HSE06", "higher_by_eV": {"HSE06": 0.17}, "net_spin_μB": 2, "structure": "One Lu lies on a 7-fold site of Hf, with 7 O at 2.15 to 2.36 Å and 1 F at 2.32 Å. One F lies between the sites, with 6 O at 2.13 to 2.65 Å, 2 Hf at 2.23 to 2.51 Å and 1 Lu at 2.32 Å. Those two atoms are 2.32 Å apart. Its largest moments, in μB, are 0.79 on O, 0.74 on O and 0.18 on F."}}, {"method": "HSE06", "charge": -1, "stable_for_fermi_levels_eV": [0.85, 1.62], "net_spin_μB": 1, "structure": "One O lies between the sites, with 5 O at 2.06 to 2.66 Å, 2 Hf at 2.15 to 2.16 Å, 1 F at 2.33 Å and 1 Lu at 2.41 Å. One Lu lies on a 7-fold site of Hf, with 7 O at 2.14 to 2.41 Å and 1 F at 2.32 Å. One F lies 0.89 Å from a 3-fold site of O, with 2 Hf at 2.15 to 2.25 Å, 1 Lu at 2.32 Å and 6 O at 2.33 to 2.69 Å. Its largest moments, in μB, are 0.62 on O and 0.36 on O.", "energy_eV": {"HSE06": 187.815}, "of_which_Kumagai_Oba_correction_eV": 0.045, "nearest_atoms": ["O 0.91 -0.14 -1.03", "Lu -1.14 -0.76 0.08", "F 0.22 0.90 0.94", "O 1.05 1.37 -2.42", "O -0.08 -2.52 -0.56", "Hf 1.68 1.77 -0.37", "Hf 2.05 -0.43 -2.83", "O -1.91 0.74 -1.33", "O -0.39 -1.47 2.05", "Hf 1.26 -0.41 2.46", "O -2.80 -1.96 1.16", "O -2.37 -1.89 -1.53", "O 0.01 1.00 3.26", "O -2.38 0.77 1.38", "O 2.71 0.68 1.33", "O -0.03 2.88 -0.65", "O 3.34 0.68 -1.27", "O 2.81 -1.92 -1.48", "O 0.37 -1.54 -3.22", "Hf -1.63 2.16 2.78"], "next_state_found": {"method": "HSE06", "higher_by_eV": {"HSE06": 0.11}, "net_spin_μB": 1, "structure": "One Lu lies on a 7-fold site of Hf, with 7 O at 2.16 to 2.36 Å and 1 F at 2.40 Å. One F lies between the sites, with 7 O at 2.17 to 2.81 Å, 2 Hf at 2.20 to 2.39 Å and 1 Lu at 2.40 Å. Those two atoms are 2.40 Å apart. Its largest moments, in μB, are 0.68 on O and 0.25 on O."}}, {"method": "HSE06", "charge": -2, "stable_for_fermi_levels_eV": [1.62, 5.69], "net_spin_μB": 0, "structure": "One Lu lies on a 7-fold site of Hf, with 7 O at 2.17 to 2.41 Å and 1 F at 2.44 Å. One F lies between the sites, with 2 Hf at 2.17 to 2.26 Å, 7 O at 2.31 to 2.79 Å and 1 Lu at 2.44 Å. Those two atoms are 2.44 Å apart.", "energy_eV": {"HSE06": 189.439}, "of_which_Kumagai_Oba_correction_eV": 0.271, "nearest_atoms": ["Lu -1.10 -0.16 0.51", "F 1.10 0.16 -0.51", "O -0.13 -1.99 -0.17", "Hf 2.05 0.19 -2.46", "O -0.39 -0.93 2.45", "O 0.29 1.39 1.27", "O -1.88 1.32 -0.97", "Hf 1.60 2.29 0.06", "O -2.81 -1.38 1.54", "O 1.04 1.95 -2.02", "O -2.40 1.36 1.76", "O 2.85 -1.35 -1.14", "O -2.39 -1.31 -1.17", "O 3.30 1.25 -0.90", "O 0.35 -0.90 -2.80", "O 2.32 -1.36 1.49", "Hf 3.88 -0.26 0.50"], "next_state_found": {"method": "HSE06", "higher_by_eV": {"HSE06": 0.19}, "net_spin_μB": 0, "structure": "One Lu lies on a 7-fold site of Hf, with 7 O at 2.13 to 2.36 Å and 1 F at 2.36 Å. One F lies between the sites, with 2 Hf at 2.11 to 2.40 Å, 6 O at 2.28 to 2.62 Å and 1 Lu at 2.36 Å. Those two atoms are 2.36 Å apart."}}], "search": {"charges_tried": [-4, -3, -2, -1, 0, 1, 2], "r2SCAN_relaxations_in_the_small_cell": 410, "r2SCAN_relaxations_in_the_main_cell": 37, "HSE06_relaxations": 40}, "host_crystal": {"lattice": "relaxed in r²SCAN", "primitive_cell_Å": ["5.1140 0.0000 -0.0063", "0.0000 5.1815 0.0000", "-0.8642 0.0000 5.2243"], "atoms_Å": ["Hf 0.8923 0.2168 1.5230", "Hf 3.3574 4.9648 3.6950", "Hf 3.7896 2.8075 1.0828", "Hf 0.4602 2.3740 4.1351", "O -0.1845 3.8465 2.7241", "O 4.4343 1.3350 2.4938", "O 4.0022 1.2557 5.1060", "O 0.2476 3.9258 0.1120", "O 1.6318 0.8613 3.4243", "O 2.6180 4.3202 1.7937", "O 2.1859 3.4521 4.4058", "O 2.0639 1.7294 0.8121"], "static_permittivity_in_r2SCAN_xx_yy_zz": [19.8, 18.3, 15.0], "supercells": {"small": {"atoms": 96, "nearest_image_Å": 10.6}, "main": {"atoms": 144, "nearest_image_Å": 12.4, "matrix": [[-1, 2, -1], [1, 2, 1], [2, -1, -1]], "k_point": [0.23, -0.23, -0.208]}, "large": {"atoms": 288, "nearest_image_Å": 15.9}}}, "notes_on_the_results": {"notes_with_values_in_HSE06_unless_they_name_another_method": ["Lu_Hf–F_i(+1) is metastable: in r²SCAN the same atoms are 1.53 eV lower as another defect, which isn't counted and wasn't itself searched. There: One O lies between the sites, with 1 O at 1.41 Å and 3 Hf at 2.28 to 2.77 Å. One Lu lies on a 7-fold site of Hf, with 6 O at 2.13 to 2.31 Å and 1 F at 2.25 Å. One F lies on a 3-fold site of O, with 2 Hf at 2.14 to 2.25 Å, 1 Lu at 2.25 Å and 4 O at 2.47 to 2.71 Å. Its largest moments, in μB, are 0.42 on O, 0.31 on O and 0.15 on O.", "Lu_Hf–F_i(+1) has more of the host's atoms off their sites than at -2, so its further carriers may be held by the rearranged host as much as by the defect.", "Lu_Hf–F_i(+1) wasn't searched in full, and its shape wasn't carried to further charges.", "Lu_Hf–F_i(0) is metastable: in r²SCAN the same atoms are 1.52 eV lower as another defect, which isn't counted and wasn't itself searched. There: One Lu lies on a 7-fold site of Hf, with 7 O at 2.13 to 2.38 Å and 1 F at 2.26 Å. One F lies on a 3-fold site of O, with 2 Hf at 2.12 to 2.19 Å, 1 Lu at 2.26 Å and 4 O at 2.44 to 2.63 Å. One O lies 0.75 Å from a 3-fold site of O, with 1 O at 1.48 Å, 2 Hf at 2.17 to 2.26 Å and 1 Lu at 2.38 Å.", "Lu_Hf–F_i(0) has more of the host's atoms off their sites than at -2, so its further carriers may be held by the rearranged host as much as by the defect.", "Lu_Hf–F_i(-1) has more of the host's atoms off their sites than at -2, so its further carriers may be held by the rearranged host as much as by the defect.", "In r²SCAN, at some Fermi levels, the atoms of Lu_Hf–F_i are lower as another defect of charge +2, which isn't counted. There: One O lies between the sites, with 2 O at 1.46 to 1.47 Å and 2 Hf at 2.29 to 2.68 Å. One F lies on a 3-fold site of O, with 2 Hf at 2.15 to 2.19 Å, 1 Lu at 2.34 Å and 5 O at 2.44 to 2.70 Å. One Lu lies on a 7-fold site of Hf, with 6 O at 2.13 to 2.30 Å and 1 F at 2.34 Å.", "Lu_Hf(+2) has a state in which atoms of the host have joined or left their sites to take the further holes, which isn't counted. It would lie under the less positive charges for a Fermi level below 0.54 eV.", "F_i(+1) is metastable: in r²SCAN the same atoms are 1.47 eV lower as another defect, which isn't counted and wasn't itself searched. There: One F lies on a 3-fold site of O, with 3 Hf at 2.15 to 2.26 Å and 5 O at 2.34 to 2.71 Å. One O lies 0.82 Å from a 3-fold site of O, with 1 O at 1.47 Å and 3 Hf at 2.15 to 2.41 Å. Those two atoms are 2.34 Å apart.", "F_i(+1) is metastable: in HSE06 the same atoms are 0.35 eV lower as another defect, which isn't counted and wasn't itself searched. There: One O lies between the sites, with 3 O at 2.05 to 2.28 Å, 3 Hf at 2.27 to 2.74 Å and 1 F at 2.35 Å. One F lies on a 3-fold site of O, with 3 Hf at 2.17 to 2.25 Å and 5 O at 2.35 to 2.66 Å. Those two atoms are 2.35 Å apart. Its largest moments, in μB, are 1.19 on O, 0.42 on O, 0.28 on O and 0.12 on O.", "F_i(0) has more of the host's atoms off their sites than at -1, so its further carriers may be held by the rearranged host as much as by the defect.", "In r²SCAN, at some Fermi levels, the atoms of F_i are lower as another defect of charge +2, which isn't counted. There: One O lies between the sites, with 1 O at 1.40 Å and 3 Hf at 2.16 to 2.76 Å. One F lies on a 3-fold site of O, with 3 Hf at 2.16 to 2.29 Å and 6 O at 2.48 to 2.76 Å. Those two atoms are 4.08 Å apart. Its largest moments, in μB, are 0.46 on O, 0.24 on O, 0.13 on O and 0.12 on O.", "In HSE06 the host traps a hole by itself, 0.10 eV from the band's edge, so a further one that a defect holds no more than 0.05 eV deeper isn't counted."]}, "run_times": ["search of many r²SCAN relaxations, four at a time, in the small cell, 10 runs (96 to 97 atoms): 1,822 to 6,695 s each on 16 vCPUs (AMD EPYC).", "r²SCAN relaxation, in the main cell, 38 runs: 79 to 698 s each on 8 vCPUs (AMD EPYC, Intel Xeon).", "HSE06 band edges, in the primitive cell (12 atoms): 17 s on 32 vCPUs (AMD EPYC).", "r²SCAN band edges, in the primitive cell, 2 runs (12 atoms): 8 to 42 s each on 32 vCPUs (AMD EPYC).", "HSE06 relaxation, in the main cell, 41 runs: 7 to 38 s each on one H100.", "r²SCAN relaxation, in the large cell: 94 s on 32 vCPUs (AMD EPYC).", "r²SCAN relaxation, in the large cell, 3 runs: 7 to 15 s each on one H100.", "PBE0 relaxation, in the main cell, 6 runs: 7 to 13 s each on one H100.", "PBE0 band edges, in the primitive cell (12 atoms): 15 s on 32 vCPUs (AMD EPYC)."]}